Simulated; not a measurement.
{"formula": "V2O2F3", "space_group": "P-1", "property": "relaxed structure and formation energy", "method": {"name": "r²SCAN+U (U = 1 eV on V)", "program": "dft", "known_error": "On oxides and halides with a U in our tests, it missed measured formation enthalpies by 0.03 eV per atom and volumes by 1% on average. Its competing phases and elements may have used any of our builds. Put on one zero, their energies agreed within 0.13 meV per atom in nine of ten, but about one magnetic run in fifty ended in another state."}, "notes": ["A learned potential took the relaxation's first steps, and DFT finished it. No distortion of lower symmetry was looked for, except any that an order of spins or orbitals brings, so the crystal may be unstable against one.", "The hull is built from a list of measured and predicted phases of these elements, in the same method. Most of those were relaxed by a learned potential and then loosely by DFT, which in a few left the potential's cell as it was.", "The energies of the metals with a U, and of O₂, F₂ and Cl₂, each have a shift that is fitted to measured formation enthalpies.", "In our tests on fluorides of Cr and Co, the method favoured the metal's higher valence by about 0.2 eV per metal atom, which bears on the energy above the hull.", "A label such as V1 counts that element's sites, in the structure's order.", "The formation energy is relative to V's fitted energy, O₂'s fitted energy and F₂'s fitted energy.", "In our tests on five chlorides and bromides, the gap in r²SCAN with a U was up to 1.5 eV too narrow. We have tested no fluoride, whose gap may be several eV too narrow.", "r²SCAN+U can choose the wrong magnetic order, or give one to a crystal that really has none.", "With a U, an order of the d orbitals can distort a crystal far more than it really does."], "caution": "Some of these results are doubtful; see the notes after them.", "structure": {"cell": {"a": 4.674, "b": 5.355, "c": 6.579, "alpha": 102.29, "beta": 109.56, "gamma": 90.17}, "sites": [["V", "2i", 0.0643, 0.2159, 0.1902], ["V", "2i", 0.3929, 0.2809, 0.7957], ["O", "2i", 0.1298, 0.1216, 0.9091], ["O", "2i", 0.2635, 0.6239, 0.9031], ["F", "2i", 0.0907, 0.241, 0.4927], ["F", "2i", 0.3359, 0.5304, 0.2997], ["F", "2i", 0.4531, 0.0405, 0.2932]], "relaxed_in": "r²SCAN+U (U = 1 eV on V)", "before_relaxation": {"source": "a guess, made by putting other elements into another crystal's structure, and relaxing or resizing it with learned potentials", "space_group": "C2/c", "cell": {"a": 12.301, "b": 4.657, "c": 5.358, "beta": 103.11}, "sites": [["V", "8f", 0.1548, 0.2386, 0.3094], ["O", "8f", 0.2032, 0.0668, 0.634], ["F", "4e", 0, 0.1051, 0.25], ["F", "8f", 0.1033, 0.4318, 0.9817]]}}, "values": {"formation_energy_eV_per_atom": -2.877, "energy_above_hull_meV_per_atom": 8, "band_gap_eV": 0.63, "gap_is_direct": false, "least_direct_gap_eV": 0.72, "density_g_per_cm3": 4.19, "volume_Å3_per_atom": 10.79, "magnetic_order": "ferromagnetic", "kind_of_order_is_decided_in_this_method": true, "net_moment_μB_per_formula_unit": 3.0, "dimensions_of_bonding": 3, "is_polar": false, "nearest_neighbours_Å": {"V–O": 1.75, "V–F": 1.92}, "neighbours": {"V1": "3 O (1 at 1.75, 1 at 1.90 and 1 at 1.94 Å) and 3 F (1 at 1.93, 1 at 1.96 and 1 at 2.02 Å) [VO₃F₃ octahedron, uneven bonds, angles 81 to 100°]", "V2": "3 O (1 at 1.92, 1 at 1.99 and 1 at 2.05 Å) and 3 F (1 at 1.92, 1 at 1.95 and 1 at 1.99 Å) [VO₃F₃ octahedron, angles 83 to 96°]", "O1": "3 V (1 at 1.90, 1 at 1.92 and 1 at 1.94 Å)", "O2": "3 V (1 at 1.75, 1 at 1.99 and 1 at 2.05 Å)", "F1, F2 and F3": "2 V at 1.92 to 2.02 Å (137 to 142° apart)"}, "shortest_distances_of_other_pairs_Å": {"V–V": 2.91}, "lowest_mixture_of_other_formulas": [{"formula": "V3O5F", "space_group": "Pmn2_1", "share_of_atoms": 0.429, "formation_energy_eV_per_atom": -2.609, "structure_is_from": "the Materials Project"}, {"formula": "V4OF11", "space_group": "C2", "share_of_atoms": 0.381, "formation_energy_eV_per_atom": -3.117, "structure_is_from": "the Materials Project"}, {"formula": "V2OF5", "space_group": "C2", "share_of_atoms": 0.191, "formation_energy_eV_per_atom": -3.04, "structure_is_from": "the Materials Project"}], "energy_above_that_mixture_meV_per_atom": 8}, "notes_on_the_results": {"notes": ["The crystal's relaxation began in space group C2/c with 14 atoms in the primitive cell, and didn't keep that symmetry.", "Through its 3 O and 3 F, each V shares an edge with 1 V, and corners with 7 V (V–O/F–V 128 to 142°).", "Another structure of this formula, one built by analogy with a form of Nb₂O₂F₃, in space group C2/c, lies 3 meV per atom above the crystal, which counts as a tie, and has nearly the same volume.", "Occupations of the d shells' natural orbitals, out of 1 for each spin, with U = 1 eV on V: V1, majority 0.98, 0.34, 0.32, 0.27, 0.25 and minority 0.27, 0.25, 0.16, 0.15, 0.09; V2, majority 0.97, 0.92, 0.26, 0.20, 0.15 and minority 0.21, 0.18, 0.10, 0.07, 0.06.", "The electrons with a U may settle in several states, and this is the lowest that a search found in this cell. The orbitals with a U have less symmetry than the starting structure, and the atoms were free to follow.", "The band gap is indirect, from the zone-boundary point k = (0.5, 0, −0.5) to a point near k = (0.13, 0, −0.42). Both edges of the gap belong to the majority spin. The least direct gap within one spin lies at a point near k = (−0.14, 0.01, 0.54). Here k is in the reciprocal axes of the conventional cell."]}, "run_times": {"relaxation_and_ground_state": ["The learned potential PET-OMat, first guess at the structure, which DFT may not use (14 atoms): 11 s on 4 vCPUs (AMD EPYC).", "r²SCAN+U single point, 13 runs (14 atoms): from 11 s (36 k-points, spin-polarised, light settings) to 41 s (72 k-points, spin-polarised) on 4 vCPUs (AMD EPYC), summing to 4.9 min.", "r²SCAN+U single point, 77 runs (spin-polarised): from 12 s (14 atoms, 120 k-points, light settings) to 78 s (28 atoms, 144 k-points) on 16 vCPUs (AMD EPYC), summing to 34 min.", "r²SCAN+U search for the lowest filling of the orbitals, 4 runs (14 atoms, spin-polarised, light settings): from 35 s (18 k-points) to 3.5 min (16 k-points) on 4 vCPUs (AMD EPYC), summing to 6.2 min.", "r²SCAN+U relaxation, 35 runs (spin-polarised): from 15 s (14 atoms, 120 k-points, 2 steps) to 2.9 min (14 atoms, 280 k-points, 15 steps) on 16 vCPUs (AMD EPYC), summing to 39 min.", "r²SCAN+U single point with band energies, 3 runs (14 atoms, 288 k-points, spin-polarised): from 29 s (bands at 15 k-points) to 72 s (bands at 435 k-points) on 16 vCPUs (AMD EPYC), summing to 2.2 min.", "Together these used 21 vCPU-hours."]}}